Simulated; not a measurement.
{"formula": "GeSe2", "space_group": "P2_1/c", "property": "point defect", "of": {"defect": "interstitial Ge"}, "method": {"name": "HSE06 supercell at one k-point, with the atoms relaxed from where r²SCAN+rVV10 left them after a search in PBEsol, and corrected for its size, with r²SCAN+rVV10's changes of energy in a larger supercell of 192 atoms", "program": "VASP 6.6.1, with our DFT code for the band gap and the permittivities, and pydefect 0.10.1 for the correction", "known_error": "This sort of defect wasn't checked systematically, but donors' levels deeper than 0.1 eV were 0.3 eV from measured ones on average, and anion vacancies' 0.5 eV; those tests had no larger supercell and no relaxation in the hybrid."}, "notes": ["Charges from +4 to 0 were calculated, in a supercell of 96 atoms whose images lie 13.7 Å apart. There, at one mean-value k-point, away from Γ, VASP relaxed 108 defect structures with PBEsol, and then, with r²SCAN+rVV10, the best at each charge that the defect held. A relaxation stops, often at its first step in the second functional, once it is predicted to gain under 4 meV more in the first or 8 meV in the second, and that gain is counted. One that runs out of steps may have up to 50 meV left. The size correction (after Kumagai and Oba) uses a static permittivity of 5.4 to 9.5 by axis.", "Each charge's spin was chosen in PBEsol, at a k-point that splits degenerate levels, so a higher one may be the true one. Only its likeliest places were calculated, so a lower one may have been missed. Only the nearest neighbours are listed, so longer bonds may be left out.", "The remaining notes are on the crystal's structure and ground state.", "A real form can lie above another if it is made at high pressure or temperature. DFT can also misrank two forms, as r²SCAN puts rutile above anatase, and hcp Co above bcc.", "The gap in r²SCAN+rVV10 is typically 20 to 30% too narrow, by our tests."], "caution": "Some of these results are doubtful; see the notes after them.", "structure": {"cell": {"a": 7.035, "b": 16.937, "c": 11.844, "beta": 90.84}, "sites": [["Ge", "4e", 0.1708, 0.1492, 0.2772], ["Ge", "4e", 0.1592, 0.5005, 0.2994], ["Ge", "4e", 0.342, 0.1537, 0.7216], ["Ge", "4e", 0.326, 0.6903, 0.2269], ["Se", "4e", 0.0824, 0.6605, 0.0948], ["Se", "4e", 0.1585, 0.2449, 0.1334], ["Se", "4e", 0.174, 0.0223, 0.1927], ["Se", "4e", 0.2296, 0.116, 0.9019], ["Se", "4e", 0.2774, 0.0358, 0.6195], ["Se", "4e", 0.326, 0.6775, 0.791], ["Se", "4e", 0.3278, 0.6071, 0.3863], ["Se", "4e", 0.4259, 0.1705, 0.4034]], "relaxed_in": "r²SCAN+rVV10", "starting_structure": "a calculated one from the Materials Project"}, "values": {"host_band_gap_eV": 2.52, "stable_charges": [2, 0], "further_charges_may_be_stable": true, "transition_levels": [{"charges": "+2/0", "above_valence_band_eV": 1.17, "below_conduction_band_eV": 1.34}]}, "ground_state": {"method": "r²SCAN+rVV10", "program": "our DFT code", "energy_above_hull_meV_per_atom": 9, "magnetic_order": "none"}, "notes_on_the_results": {"notes": ["VASP then relaxed the perfect cell and five of the defect's structures in HSE06, on the same lattice but without dispersion forces. The perfect cell's atoms moved by up to 0.03 Å, which gained 0.13 eV, and the defect's structures were given the same moves beforehand. The valence-band top is the perfect cell's highest level, moved by r²SCAN's step from its k-point to the true top. The gap of 2.52 eV is HSE06's by our DFT code on r²SCAN's structure, plus the 0.08 eV by which relaxing widened it at the cell's k-point.", "With r²SCAN+rVV10, VASP also relaxed the states that are stable or nearly so in a larger supercell, of 192 atoms whose images lie 18.3 Å apart, and corrected them likewise. That changed their energies by −0.04 eV at +2, −0.02 eV at +1 and −0.05 eV at 0. HSE06 wasn't run in that cell, and its energies at those charges are given the same changes.", "As the Fermi level rises through the gap, the defect's charge goes from +2 to 0. (+2/0) lies 1.17 eV above the valence-band top and 1.34 eV below the conduction-band bottom. It takes more than one electron at once (negative U), and there the charge +1 lies 0.28 eV higher. No negative state was found to be stable in the gap.", "Counting from the valence-band top, the study from r²SCAN+rVV10's energies, in HSE06's gap of 2.44 eV on r²SCAN's structure, has (+2/0) at 1.07 eV.", "At a charge of +2, it has 4 Se at 2.63 to 2.95 Å, and one Se atom has moved 0.7 Å off its site. At a charge of 0, it has 3 Se at 2.54 to 2.57 Å, and one Ge atom has moved 1.2 Å away from it.", "The defect's own relaxation in HSE06 gained 0.04 eV at +4, 0.03 eV at +3, 0.03 eV at +2, 0.03 eV at +1 and 0.08 eV at 0.", "The following capture's numbers are only for information, and aren't settled, since one of its two states isn't counted as stable. At a charge of +1 the defect can capture a hole from the valence-band top, which frees 1.46 eV. The atoms then move, by 11.0 amu^½ Å in mass-weighted distance, and give 0.49 eV to phonons, so the emission peaks at 0.97 eV. Of that relaxation, 0.05 eV is the correction for the cell's size, mostly for the ions' polarisation beyond it. The motion and its forces are only those within the cell. By the forces that set off that motion, the phonons' mean energy is 19 meV, and so the Huang–Rhys factor is 26. That makes the band 0.23 eV wide at half its height in the cold, and 0.38 eV at 300 K. The two states' parabolas cross 0.48 eV up, which is the classical barrier to capture without light. Any error in HSE06's gap passes into these energies. This capture is at the level (+2/+1), 1.46 eV above the valence-band top and 1.06 eV below the conduction-band bottom. That isn't among the levels above, since the state at a charge of +1 misses being stable by 0.28 eV where it comes nearest. In that state, with one unpaired electron and 44% of the atoms' spin on two Ge, it has 4 Se at 2.51 to 2.96 Å.", "No run was made at a negative charge, since the search stops where PBEsol shows no level of the defect's own for more electrons, so such a state isn't ruled out.", "HSE06 often makes so wide a gap too narrow, by a few tenths of an eV or, in the widest, by over 2 eV, so levels may lie further from one edge or both than is given, and one just inside the true gap may be missed.", "The remaining notes are on the crystal's structure and ground state.", "The crystal lies 9 meV per atom above another structure of this formula, one from the Materials Project in space group I-42d, whose strongest bonds, judged by their lengths, form a three-dimensional network."]}, "run_times": {"this_property": ["Our DFT code, r²SCAN single point (48 atoms, 8 k-points): 43 s on 4 vCPUs (AMD EPYC 9R45).", "Our DFT code, r²SCAN single point (48 atoms, 36 k-points): 36 s on 16 vCPUs (AMD EPYC).", "Our DFT code, r²SCAN single point with band energies, 4 runs (48 atoms): from 37 s (8 k-points, bands at 10 k-points) to 62 s (8 k-points, bands at 27 k-points) on 16 vCPUs (Intel Xeon), summing to 3.1 min.", "Our DFT code, HSE06 single point with band energies (48 atoms, 4 k-points, bands at 2 k-points): 50 min on 32 vCPUs (AMD EPYC).", "Our DFT code, r²SCAN DFPT Γ-point phonons, permittivity and Born charges with their ground state (48 atoms, 12 k-points, 30-point k-mesh for the density and further k-points of its own for the field's response): 30 min on 16 vCPUs (Intel Xeon).", "pydefect, finite-size charge corrections, 86 runs: 2 to 4 s each on 4 vCPUs, summing to 3.2 min.", "Its runs, timed or not, include those on the perfect crystal, and the semilocal search for the defect's structures."]}}